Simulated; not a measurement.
{"formula": "Cs2NaIrF6", "space_group": "R-3m", "property": "orbital make-up of the electronic states", "method": {"name": "r²SCAN, with Löwdin's projections of the states", "program": "our DFT code", "known_error": "In our tests on 61 crystals, our DFT code and VASP agreed within 0.05 eV on a centre and 1 point on a share nine times in ten, but another choice of orbitals often changes a share by 10 to 60% of itself, and typically moves a centre by 0.1 eV, or by 0.3 for an early metal's d and 0.7 for a metal's p."}, "notes": ["Our DFT code projects the states on free atoms' orbitals, made orthogonal by Löwdin's method, and our own script averages over energy, so counts and shares are approximate.", "A shell's centre is the mean energy of the middle 80% of its filled states, over all its element's atoms, and its marks are the means around their 10% and 90% points. Its count includes its share of the bonds, so a formally empty shell has one too.", "What a shell has below the lowest energy that is counted, as in the 2s bands of N, O and F, is left out, so its count can be short.", "Energies are from the valence-band top, and states are counted down to −12 eV, or −17 for Cs 5p. A shell may have gaps between its marks, so its centre is a mean and needn't be a level. Weight in a distant band can pull a mark far out, and the centre too.", "The shares of the highest filled and the lowest empty state are means over any states that are degenerate with them. Those within 0.3 eV can differ, since a flatter band nearby can outweigh that state.", "The rest of the states lies in shells that aren't named, such as most elements' outer s, or in no orbital, as between the atoms. Most metals' empty p shells aren't projected on, so their neighbours' counts and shares take in part of that weight.", "The empty d shell of Cs isn't projected on, so the other atoms' shares take in part of that weight.", "These states are calculated without spin–orbit coupling, which would split Cs 5p and Ir 5d.", "The remaining notes are on the crystal's structure and ground state.", "In our tests on compounds of Rh, Ir, Pd, Pt or Au with oxygen or a halogen, the gap in r²SCAN was typically 30 to 50% narrower than HSE06's, which may itself be too wide.", "With spin–orbit coupling a gap in r²SCAN is usually too narrow, so it needn't be nearer the real one than the gap without."], "values": {"filled_shells": {"Cs 5p": {"electrons_per_atom": 5.9, "centre_eV": -7.66, "lower_mark_eV": -8.0, "upper_mark_eV": -6.1}, "Ir 5d": {"electrons_per_atom": 7.0, "centre_eV": -1.81, "lower_mark_eV": -6.4, "upper_mark_eV": 0.0}, "F 2p": {"electrons_per_atom": 5.7, "centre_eV": -4.75, "lower_mark_eV": -6.6, "upper_mark_eV": -3.5}}, "shares_within_0.3_eV_of_the_valence_band_top_percent": {"Ir 5d": 76, "F 2p": 23, "the rest": 1}, "shares_within_0.3_eV_of_the_conduction_band_bottom_percent": {"Ir 5d": 68, "F 2p": 25, "the rest": 7}, "shares_of_the_highest_filled_state_percent": {"Ir 5d": 76, "F 2p": 23, "the rest": 1}, "shares_of_the_lowest_empty_state_percent": {"Ir 5d": 67, "F 2p": 22, "the rest": 11}}, "structure": {"cell": {"a": 6.271, "c": 30.773}, "sites": [["Cs", "6c", 0, 0, 0.1277], ["Cs", "6c", 0, 0, 0.2846], ["Na", "6c", 0, 0, 0.4045], ["Ir", "3a", 0, 0, 0], ["Ir", "3b", 0, 0, 0.5], ["F", "18h", 0.1465, 0.8535, 0.4595], ["F", "18h", 0.1539, 0.8461, 0.0369]], "relaxed_in": "r²SCAN", "starting_structure": "a calculated one from the Open Quantum Materials Database"}, "ground_state": {"method": "r²SCAN", "program": "our DFT code", "energy_above_hull_meV_per_atom": 0, "magnetic_order": "none"}, "notes_on_the_results": {"notes": ["The highest energy at which Cs 5p holds most of the states is −7.27 eV, and the next band begins 0.45 eV above that."]}, "run_times": {"this_property": ["Our DFT code, r²SCAN single point with density of states (20 atoms, 5×5×5 k-mesh, 11×11×11 k-mesh for the density of states): 48 s on 16 vCPUs (Intel Xeon)."]}}